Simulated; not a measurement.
{"formula": "IrSbSe4", "space_group": "C2/m", "property": "spin–orbit splittings at the band edges", "method": {"name": "r²SCAN with spin–orbit coupling", "program": "dft", "known_error": "In our tests on 11 semiconductors with no atom heavier than tellurium, r²SCAN's split-off energies were typically 5% under the measured ones (in Carrier and Wei, arXiv:cond-mat/0403409), while its gaps are usually too narrow, and its spin splittings have had only one test against measurement (Sakano et al., arXiv:1205.3005)."}, "notes": ["The bands, and so the gap, were made self-consistent with spin–orbit coupling, with no atom moved.", "The crystal has an inversion, which with time reversal keeps every level twofold, so no band's spins are split.", "Coordinates of k are in the reciprocal axes of the conventional cell.", "The remaining notes are on the crystal's structure and ground state.", "Without spin–orbit coupling, a narrow gap in r²SCAN+rVV10 of a compound of Sb, Te, Hg or Tl can be too wide as well as too narrow."], "structure": {"cell": {"a": 13.192, "b": 3.764, "c": 6.516, "beta": 117.69}, "sites": [["Ir", "2a", 0, 0, 0], ["Sb", "2d", 0, 0.5, 0.5], ["Se", "4i", 0.1271, 0, 0.8128], ["Se", "4i", 0.3846, 0, 0.742]], "relaxed_in": "r²SCAN+rVV10", "starting_structure": "a calculated one from the Alexandria database"}, "values": {"r²SCAN_gap_without_the_coupling_eV": 0.65, "r²SCAN_gap_with_the_coupling_eV": 0.62, "valence_top_at": "Γ", "conduction_bottom_at": "zone-boundary point k = (1, 0, −0.5)", "valence_spin_splitting_meV": 0, "valence_spin_splitting_coefficient_α_eV_Å": 0, "conduction_spin_splitting_meV": 0, "conduction_spin_splitting_coefficient_α_eV_Å": 0}, "ground_state": {"method": "r²SCAN+rVV10", "program": "dft", "energy_above_hull_meV_per_atom": 0, "magnetic_order": "none"}, "notes_on_the_results": {"notes": ["Without the coupling, neither edge is a threefold level that lies clear of the other bands, so no split-off energy is given."]}, "run_times": {"this_property": ["r²SCAN single point, 2 runs (6 atoms): 7 s (60 k-points) and 9 s (288 k-points) on 4 vCPUs (AMD EPYC).", "r²SCAN single point with band energies, 2 runs (6 atoms, 160 k-points): 8 s (bands at 11 k-points) and 19 s (bands at 214 k-points) on 4 vCPUs (AMD EPYC).", "r²SCAN+SOC single point with band energies (6 atoms, 96 k-points, with a search for the band edges over many further k-points): 11 s on 16 vCPUs (AMD EPYC).", "Together these used 5.8 vCPU-minutes."]}}